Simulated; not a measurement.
{"formula": "CH4EuNaO7P2", "space_group": "P2_1/c", "property": "electric field gradients and quadrupole couplings", "method": {"name": "r²SCAN+rVV10", "program": "dft", "known_error": "In our tests on 74 crystals, none a known magnet or with a U, 83 quadrupole couplings lay typically 10% from the measured ones, but small ones can be far off, and in four salts with nearly degenerate d orbitals Fe's Mössbauer splittings were mostly 1.6 to 3 times too large."}, "notes": ["The gradients are for atoms at rest. Vzz is the tensor's principal value of largest size. A coupling is the size of eQVzz/h, for the isotope's tabulated quadrupole moment Q (Stone, IAEA, INDC(NDS)-0833, 2021). A site's number counts its element's sites in the structure's order.", "Spin–orbit coupling is left out, which can move the gradients at and beside Eu. In our tests it moved some heavy elements' by next to nothing, and Bi's in Bi₂Se₃ by over half.", "The gradients are those of the magnetic state, whose order, uneven filling of the orbitals or slight distortion can give a site a gradient or an asymmetry that the structure's symmetry forbids. Where it makes a site's atoms differ, the largest is given. An NQR line leaves out the hyperfine field of that order, which would split it.", "Our tests had no ²H. Where water or a CH₃, NH₃ or NH₄ group turns, a measured coupling is an average, and can be far smaller.", "The remaining notes are on the crystal's structure and ground state.", "r²SCAN puts Eu's filled 4f levels too high, which narrows the gap of a compound of divalent Eu or closes it, and its volume can be 5% too small. It also binds trivalent Eu too weakly, by about 0.6 eV for each Eu atom beyond its usual error, in our test against measurement.", "Beside the open 4f shell of trivalent Ce, Eu or Yb, the gap in r²SCAN+rVV10 usually opens at the 4f levels, and was 4 to 8 times too narrow in our tests on five oxides.", "r²SCAN+rVV10 can choose the wrong magnetic order, or give one to a crystal that really has none."], "caution": "Some of these results are doubtful; see the notes after them.", "structure": {"cell": {"a": 6.665, "b": 14.862, "c": 6.661, "beta": 90.67}, "sites": [["Na", "4e", 0.1909, 0.0311, 0.1328], ["Eu", "4e", 0.3248, 0.5971, 0.1035], ["H", "4e", 0.0019, 0.1907, 0.2552], ["H", "4e", 0.1319, 0.7109, 0.433], ["H", "4e", 0.1884, 0.2069, 0.8929], ["H", "4e", 0.32, 0.2462, 0.6813], ["C", "4e", 0.2947, 0.1876, 0.7766], ["P", "4e", 0.1772, 0.1001, 0.6308], ["P", "4e", 0.4662, 0.6599, 0.6066], ["O", "4e", 0.0046, 0.6408, 0.9726], ["O", "4e", 0.0626, 0.6626, 0.36], ["O", "4e", 0.1314, 0.0209, 0.7714], ["O", "4e", 0.3265, 0.0627, 0.4746], ["O", "4e", 0.3523, 0.5987, 0.7482], ["O", "4e", 0.3605, 0.7498, 0.0701], ["O", "4e", 0.4915, 0.1126, 0.0929]], "relaxed_in": "r²SCAN+rVV10", "starting_structure": "a measured one from the Crystallography Open Database"}, "values": {"sites": {"Na": {"Vzz_1e21_V_per_m2": 0.81, "asymmetry": 0.64, "Vzz_axis": "at 61° to its shortest bond (to O)", "isotope": "23Na", "quadrupole_coupling_size_MHz": 2.04, "highest_NQR_line_MHz": 1.09}, "Eu": {"Vzz_1e21_V_per_m2": null}, "H1": {"Vzz_1e21_V_per_m2": 4.0, "asymmetry": 0.07, "isotope": "2H", "quadrupole_coupling_size_MHz": 0.277, "highest_NQR_line_MHz": 0.213}, "H2": {"Vzz_1e21_V_per_m2": 3.49, "asymmetry": 0.1, "isotope": "2H", "quadrupole_coupling_size_MHz": 0.241, "highest_NQR_line_MHz": 0.187}, "H3": {"Vzz_1e21_V_per_m2": 2.7, "asymmetry": 0.02, "isotope": "2H", "quadrupole_coupling_size_MHz": 0.187, "highest_NQR_line_MHz": 0.141}, "H4": {"Vzz_1e21_V_per_m2": 2.77, "asymmetry": 0.0, "isotope": "2H", "quadrupole_coupling_size_MHz": 0.191, "highest_NQR_line_MHz": 0.143}, "C": {"Vzz_1e21_V_per_m2": 0.145, "asymmetry": 0.57}, "P1": {"Vzz_1e21_V_per_m2": 1.93, "asymmetry": 0.26}, "P2": {"Vzz_1e21_V_per_m2": -0.84, "asymmetry": 0.7}, "O1": {"Vzz_1e21_V_per_m2": 7.7, "asymmetry": 0.25, "isotope": "17O", "quadrupole_coupling_size_MHz": 4.76, "highest_NQR_line_MHz": 1.41}, "O2": {"Vzz_1e21_V_per_m2": -12.6, "asymmetry": 0.92, "isotope": "17O", "quadrupole_coupling_size_MHz": 7.79, "highest_NQR_line_MHz": 2.09}, "O3": {"Vzz_1e21_V_per_m2": 6.8, "asymmetry": 0.18, "isotope": "17O", "quadrupole_coupling_size_MHz": 4.21, "highest_NQR_line_MHz": 1.25}, "O4": {"Vzz_1e21_V_per_m2": 7.28, "asymmetry": 0.34, "isotope": "17O", "quadrupole_coupling_size_MHz": 4.51, "highest_NQR_line_MHz": 1.32}, "O5": {"Vzz_1e21_V_per_m2": 7.85, "asymmetry": 0.22, "isotope": "17O", "quadrupole_coupling_size_MHz": 4.86, "highest_NQR_line_MHz": 1.44}, "O6": {"Vzz_1e21_V_per_m2": 7.88, "asymmetry": 0.19, "isotope": "17O", "quadrupole_coupling_size_MHz": 4.88, "highest_NQR_line_MHz": 1.45}, "O7": {"Vzz_1e21_V_per_m2": 7.75, "asymmetry": 0.21, "isotope": "17O", "quadrupole_coupling_size_MHz": 4.8, "highest_NQR_line_MHz": 1.43}}}, "ground_state": {"method": "r²SCAN+rVV10", "program": "dft", "energy_above_hull_meV_per_atom": 64, "magnetic_order": "ferromagnetic", "kind_of_order_is_decided_in_this_method": false}, "notes_on_the_results": {"notes": ["In 10²¹ V/m², Vzz comes out as −5.07 (asymmetry 0.64) at Eu. That isn't given as a value, since the f shell isn't half full, and this calculation can't be relied on for which of its orbitals are filled.", "Where the asymmetry is near 1, Vzz's sign and axis say little.", "The remaining notes are on the crystal's structure and ground state.", "Its Eu has a moment of about 6 μB, which marks it as trivalent, or nearly so. The real trivalent ion has no moment in its ground state, since its orbital moment, which is left out here, cancels its spin. r²SCAN+rVV10 also puts its one empty majority-spin 4f level at or just above the Fermi level, which closes any real gap or makes it far too narrow.", "The magnetic order is undecided, since the lowest states are too close to rank with confidence.", "The gap depends on the order: in r²SCAN+rVV10 and on the same k-points, another state, with opposed spins and no net moment, has a gap that is 0.05 eV wider."]}, "run_times": {"this_property": ["r²SCAN+rVV10 single point with electric field gradients (64 atoms, 64 k-points, spin-polarised): 5.3 min on 16 vCPUs (AMD EPYC)."]}}